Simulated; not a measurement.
{"formula": "C16H15BrCl3NO2", "space_group": "P-1", "property": "refractive index and optical absorption", "method": {"name": "r²SCAN+rVV10 by independent particles, moved to HSE06's gap, without excitons, local fields, phonons or spin–orbit coupling", "program": "dft", "known_error": "In our tests on three crystals of molecules or rare-gas atoms the refractive index was 6 to 9% too high, partly because their relaxed cells are denser than the measured ones."}, "notes": ["Local fields, which are strong in a molecule or a molecular ion, would lower the index most along its bonds, and can halve the birefringence, though they hardly changed a carbonate's.", "The onsets rest on HSE06's gap, which is too narrow in such crystals, and leave out excitons, which lower a real edge and so take back much of that error, or reverse it. In our two tests, that gap lay 0.3 and 0.4 eV above the measured edge of absorption.", "Coordinates of k are in the reciprocal axes of the conventional cell.", "The remaining notes are on the crystal's structure and ground state.", "In a crystal of molecules, the gap in r²SCAN+rVV10 was typically 35 to 45% narrower than by G₀W₀ in our tests."], "caution": "Some of these results are doubtful; see the notes after them.", "structure": {"cell": {"a": 7.332, "b": 9.922, "c": 12.193, "alpha": 76.22, "beta": 80.75, "gamma": 77.05}, "sites": [["C", "2i", 0.0485, 0.2763, 0.4113], ["C", "2i", 0.0858, 0.04, 0.3566], ["C", "2i", 0.0896, 0.9231, 0.6734], ["C", "2i", 0.1028, 0.6709, 0.6705], ["C", "2i", 0.1632, 0.1315, 0.4068], ["C", "2i", 0.2175, 0.5304, 0.6549], ["C", "2i", 0.2204, 0.7855, 0.6601], ["C", "2i", 0.2283, 0.3807, 0.8612], ["C", "2i", 0.2646, 0.408, 0.7424], ["C", "2i", 0.26, 0.6954, 0.1488], ["C", "2i", 0.2856, 0.2436, 0.9193], ["C", "2i", 0.2871, 0.4887, 0.5538], ["C", "2i", 0.3611, 0.7418, 0.747], ["C", "2i", 0.3603, 0.2958, 0.6879], ["C", "2i", 0.3781, 0.1325, 0.8657], ["C", "2i", 0.4175, 0.1586, 0.7482], ["H", "2i", 0.0191, 0.7311, 0.5011], ["H", "2i", 0.0316, 0.6569, 0.7575], ["H", "2i", 0.1433, 0.3507, 0.3983], ["H", "2i", 0.1458, 0.9967, 0.706], ["H", "2i", 0.1733, 0.9381, 0.3492], ["H", "2i", 0.1564, 0.4631, 0.906], ["H", "2i", 0.2901, 0.7226, 0.8337], ["H", "2i", 0.283, 0.5495, 0.4679], ["H", "2i", 0.3427, 0.9014, 0.5223], ["H", "2i", 0.4024, 0.7007, 0.1584], ["H", "2i", 0.4199, 0.0272, 0.9156], ["H", "2i", 0.4414, 0.8248, 0.7383], ["H", "2i", 0.453, 0.2973, 0.5141], ["H", "2i", 0.4591, 0.6452, 0.7338], ["H", "2i", 0.4885, 0.0741, 0.705], ["O", "2i", 0.314, 0.0898, 0.4481], ["O", "2i", 0.3186, 0.8049, 0.5469], ["N", "2i", 0.3715, 0.3488, 0.5733], ["Br", "2i", 0.235, 0.2014, 0.0811], ["Cl", "2i", 0.1219, 0.7019, 0.2819], ["Cl", "2i", 0.1746, 0.842, 0.0438], ["Cl", "2i", 0.2669, 0.5335, 0.1096]], "relaxed_in": "r²SCAN+rVV10", "starting_structure": "a measured one from the Crystallography Open Database"}, "values": {"refractive_index_at_long_wavelengths": 1.78, "electronic_permittivity": 3.15, "refractive_index_at_589_nm": 1.82, "refractive_index_at_589_nm_by_polarisation": {"at 21° from a": 1.68, "at 40° from b": 1.84, "at 33° from c": 1.94}, "birefringence_at_long_wavelengths": 0.228, "birefringence_at_589_nm": 0.263, "abbe_number": 19, "onset_of_direct_absorption_at_1_per_μm_eV": 2.91, "onset_above_band_gap_eV": 0.05, "onset_of_direct_absorption_at_10_per_μm_eV": 4.47, "direct_absorption_at_589_nm_per_μm": 0, "efficiency_of_an_ideal_solar_cell_0.5_μm_thick_by_direct_absorption_percent": 3.8}, "ground_state": {"method": "r²SCAN+rVV10", "program": "dft", "energy_above_hull_meV_per_atom": 257, "magnetic_order": "none"}, "notes_on_the_results": {"notes": ["Every transition is moved up by 0.84 eV, which makes the least direct gap 2.88 eV, as in HSE06. That is also its band gap, to within 0.02 eV.", "The transition across r²SCAN+rVV10's least direct gap, at the zone-boundary point k = (0.5, 0.5, 0), is forbidden or nearly so: its Kane energy 2|p|²/m is under 0.01 eV. The first transition at that point whose mean Kane energy is 1 eV or more lies 1.87 eV higher.", "Some polarisation reaches 1 per μm at 2.88 eV, but from 3.86 to 4.04 eV none does, and only at 4.44 eV do they all. The first polarisation lies at 42° from b and the last at 20° from a, 87° apart. In between, the strongest absorption falls back to 0.00 per μm, at 3.95 eV.", "Up to 10 eV, the mean ε₂, smoothed by 0.1 eV, has 5 peaks, of which the lowest in energy and the most prominent are 0.26 at 3.3 eV, 2.7 at 4.9 eV, 2.5 at 5.5 eV and 2.6 at 9.3 eV.", "Sunlight (AM1.5G) offers 2.7 mA/cm² above the band gap of 2.86 eV, of which a film 500 nm thick on a mirror, with no reflection at its front, absorbs 1.6. With only the radiative loss of a perfect absorber with that gap, a film's efficiency would be 3.8%.", "A weaker band lies below the main absorption, and the onset at 1 per μm may be either's.", "The remaining notes are on the crystal's structure and ground state.", "Its volume ends 7% smaller than in the measured structure from which it began. The calculation leaves out thermal and zero-point expansion."]}, "run_times": {"this_property": ["HSE06 single point with band energies (76 atoms, 12 k-points, bands at 6 k-points): 40 s on 32 vCPUs (Intel Xeon).", "r²SCAN+rVV10 single point with independent-particle optics (76 atoms, 24 k-points, 12-point k-mesh for the optics, 318 bands, k·p interpolation between the k-points): 97 s on 16 vCPUs (Intel Xeon).", "r²SCAN+rVV10 single point with independent-particle optics (76 atoms, 24 k-points, 1 k-point for the optics, 100 empty bands): 69 s on 16 vCPUs (Intel Xeon).", "Together these used 66 vCPU-minutes."]}}